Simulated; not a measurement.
{"formula": "CsTl(SO4)2", "space_group": "R-3", "property": "band gap", "method": {"name": "HSE06, without phonons or spin–orbit coupling, but for the values that name the coupling", "program": "dft", "known_error": "In our tests on crystals other than halides to which it gave 4 to 6 eV, HSE06 missed 14 measured band gaps by 0.4 eV on average, nearly always too narrow, and 28 edges of absorption by as much, either way."}, "notes": ["HSE06's band edges were sought on its k-mesh, at points where the ground state's bands lie at or near their edges, and where its own levels pointed to a narrower gap. So a place that symmetry doesn't fix is usually taken from those bands, and is only rough.", "The change that spin–orbit coupling makes to the gap is from HSE06 made self-consistent with it.", "Coordinates of k are in the reciprocal axes of the conventional cell."], "structure": {"cell": {"a": 5.018, "c": 26.67}, "sites": [["Cs", "3a", 0, 0, 0], ["Tl", "3b", 0, 0, 0.5], ["S", "6c", 0, 0, 0.2355], ["O", "6c", 0, 0, 0.29], ["O", "18f", 0.0034, 0.282, 0.2166]], "relaxed_in": "r²SCAN", "starting_structure": "a calculated one from the Alexandria database"}, "values": {"band_gap_eV": 4.32, "gap_type": "indirect", "valence_top_at": "zone-boundary point k = (0, 0, 1.5)", "conduction_bottom_at": "Γ", "least_direct_gap_eV": 4.42, "least_direct_gap_at": "near k = (0, 0, 0.75)", "band_gap_with_spin_orbit_eV": 4.32, "least_direct_gap_with_spin_orbit_eV": 4.42}, "ground_state": {"method": "r²SCAN", "program": "dft", "energy_above_hull_meV_per_atom": 0, "band_gap_eV": 3.15, "band_gap_with_spin_orbit_eV": 3.15, "magnetic_order": "none"}, "run_times": {"this_property": ["HSE06 single point with band energies, 2 runs (12 atoms, bands at 2 k-points): 11 s (32 k-points) and 12 s (25 k-points) on 16 vCPUs (Intel Xeon).", "HSE06+SOC single point with band energies (12 atoms, 25 k-points, bands at 2 k-points): 80 s on 16 vCPUs (Intel Xeon).", "Together these used 27 vCPU-minutes."]}}